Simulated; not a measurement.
{"material": "Rh₂P on Si(001)", "family": "metallic compounds on silicon and germanium", "design": {"semiconductor": "Si", "face": "(001)", "contact": "Rh2P"}, "name": "Rh₂P on Si(001)", "semiconductor": "Si", "semiconductor_face": "(001)", "contact": "Rh2P", "contact_structure": "relaxed from COD 1539071", "contact_space_group": "Fm-3m", "spin": "none, so any magnetic order is left out", "terminating_element": null, "segregated_element": null, "method": "Periodic cells of alternating semiconductor and contact, each with two interfaces and its own orientation of the contact, which takes the strain. The learned potential PET-MAD chose each cell's endings and arrangement. Our DFT code then relaxed all but the semiconductor's middle in r²SCAN (PAW, 480 eV). A barrier joins r²SCAN's Fermi level to the bulk's HSE06 band edges through the electrostatic potential in that middle, with spin–orbit coupling in the valence edge. It and the interface energy are means of the cell's two interfaces. The interface energy is against the bulk semiconductor and the strained contact, whose strain energy is the learned potential's, at the chemical potentials given, which are in the middle of any range that is left free, and against the pure element for any added atoms. That with no reservoir has each cell at the potentials that favour it least, of those that the two crystals allow. A relaxation has settled once its forces are under 0.12 eV/Å and the next step promises under 0.03 eV, or once they are under 0.35 eV/Å and two steps have gained under 0.03 eV.", "check_against_measurements": {"summary": "This method failed its comparison with measurements on such contacts. Against published barriers of 12 compound contacts on Si and Ge, half of them sputtered nitrides and most with one reading, it was 0.30 eV off (root mean square). The difference between two contacts was 0.36 eV off, which is worse than the 0.26 eV of predicting none, and had the right sign in only 7 of 18 pairs that differ by 0.2 eV or more. Three of the nitrides, including the worst miss, had an amorphous layer at the interface, which the calculation lacks, but it fails without them too. SiGe and interface energies are unchecked. So these values are this method's, and aren't known to be a real contact's.", "properties": {}}, "notes": ["with one cell, the barrier is that of the arrangement found, and another search could give a different one", "every interface is clean and at 0 K; the search lets the outer 3 to 4 Å of each crystal mix, which for a reactive metal can take up most or all of the contact, as that may be only 11 Å thick", "the search is short and can miss the lowest arrangement, and the barriers have no image lowering or band bending", "the k-mesh is shifted to leave out the zone's centre, so states at a band's very edge aren't sampled; a negative barrier means that the Fermi level lies in the band, and its size is rough", "VASP supplied the band edges' small steps from the k-mesh to the true extrema, and the spin–orbit shift"], "electron_barrier_eV": 0.48, "hole_barrier_eV": 0.64, "hse06_band_gap_eV": 1.12, "interface_energy_J_per_m2": 0.1, "interface_energy_with_no_reservoir_J_per_m2": 0.79, "values_are": "means over the cells", "cells_without_a_result": 0, "barrier_standard_error_eV": 0.14, "barrier_standard_error_is": "from the 0.14 eV by which such a contact's cells usually scatter", "chemical_potentials_against_the_elements_eV": {"Si": 0.0, "Rh": -0.63, "P": -1.27}, "cells": [{"contact_face": "(100)", "contact_strains_percent": [-1.2, -1.2], "area_angstrom2": 59.2, "formula": "P16Rh40Si64", "electron_barrier_eV": 0.48, "hole_barrier_eV": 0.64, "interface_energy_J_per_m2": 0.1, "k_mesh": [4, 4, 1], "largest_force_eV_per_angstrom": 0.025, "relaxation_settled": true, "thickest_mixed_layer_angstrom": 0.0, "contact_atoms": 56, "contact_atoms_over_3.6_angstrom_from_the_semiconductors": 40, "structure_from_the_learned_potential": {"lattice_angstrom": [[7.693, 0.0, 0.0], [0.0, 7.693, 0.0], [-1.927, -3.865, 34.107]], "species": ["Rh", "Rh", "Rh", "Rh", "Rh", "Rh", "Rh", "Rh", "P", "P", "P", "P", "Rh", "Rh", "Rh", "Rh", "Rh", "Rh", "Rh", "Rh", "Si", "Si", "Si", "Si", "Si", "Si", "Si", "Si", "Si", "Si", "Si", "Si", "Si", "Si", "Si", "Si", "Si", "Si", "Si", "Si", "Si", "Si", "Si", "Si", "Si", "Si", "Si", "Si", "Si", "Si", "Si", "Si", "Si", "Si", "Si", "Si", "Si", "Si", "Si", "Si", "Si", "Si", "Si", "Si", "Si", "Si", "Si", "Si", "Si", "Si", "Si", "Si", "Si", "Si", "Si", "Si", "Si", "Si", "Si", "Si", "Si", "Si", "Si", "Si", "Rh", "Rh", "Rh", "Rh", "Rh", "Rh", "Rh", "Rh", "P", "P", "P", "P", "Rh", "Rh", "Rh", "Rh", "Rh", "Rh", "Rh", "Rh", "P", "P", "P", "P", "Rh", "Rh", "Rh", "Rh", "Rh", "Rh", "Rh", "Rh", "P", "P", "P", "P"], "cartesian_positions_angstrom": [[3.849, 7.699, -14.323], [3.849, 3.853, -14.323], [7.695, 7.699, -14.323], [7.695, 3.853, -14.323], [1.925, 5.776, -14.266], [1.925, 1.93, -14.266], [5.772, 5.776, -14.266], [5.772, 1.93, -14.266], [1.926, 3.854, -12.891], [5.773, 7.7, -12.891], [1.926, 7.7, -12.891], [5.773, 3.854, -12.891], [7.696, 3.854, -11.551], [3.849, 7.701, -11.551], [7.696, 7.701, -11.551], [3.849, 3.854, -11.551], [1.926, 1.929, -11.487], [1.926, 5.775, -11.487], [5.773, 1.929, -11.487], [5.773, 5.775, -11.487], [3.849, 1.933, -10.184], [3.849, 5.779, -10.184], [7.696, 1.933, -10.184], [7.696, 5.779, -10.184], [5.773, 1.926, -8.83], [1.926, 1.926, -8.83], [5.773, 5.773, -8.83], [1.926, 5.773, -8.83], [5.771, 7.695, -7.488], [1.927, 3.848, -7.489], [1.927, 7.694, -7.488], [5.771, 3.85, -7.488], [3.848, 3.848, -6.124], [3.848, 0.001, -6.124], [0.002, 3.848, -6.126], [0.003, 0.001, -6.126], [3.846, 5.77, -4.76], [3.846, 1.923, -4.76], [0.0, 5.77, -4.76], [0.0, 1.923, -4.76], [5.77, 1.923, -3.4], [5.77, 5.77, -3.4], [1.923, 1.923, -3.4], [1.923, 5.77, -3.4], [5.77, 3.846, -2.04], [5.77, 7.693, -2.04], [1.923, 3.846, -2.04], [1.923, 7.693, -2.04], [0.0, 0.0, -0.68], [0.0, 3.846, -0.68], [3.846, 0.0, -0.68], [3.846, 3.846, -0.68], [0.0, 1.923, 0.68], [0.0, 5.77, 0.68], [3.846, 1.923, 0.68], [3.846, 5.77, 0.68], [1.923, 5.77, 2.04], [1.923, 1.923, 2.04], [5.77, 5.77, 2.04], [5.77, 1.923, 2.04], [1.923, 7.693, 3.4], [1.923, 3.846, 3.4], [5.77, 7.693, 3.4], [5.77, 3.846, 3.4], [3.846, 3.846, 4.76], [3.846, 0.0, 4.76], [0.0, 3.846, 4.76], [0.0, 0.0, 4.76], [3.845, 5.769, 6.123], [3.846, 1.922, 6.123], [7.692, 5.769, 6.123], [7.692, 1.922, 6.123], [1.922, 1.917, 7.485], [5.768, 5.764, 7.485], [5.768, 1.917, 7.485], [1.922, 5.764, 7.485], [1.923, 3.84, 8.825], [5.769, 3.84, 8.825], [1.923, 7.686, 8.825], [5.769, 7.686, 8.825], [3.843, 7.685, 10.179], [7.69, 7.685, 10.179], [3.843, 3.839, 10.179], [7.69, 3.839, 10.179], [1.919, 3.837, 11.481], [1.919, 7.683, 11.481], [5.766, 3.837, 11.481], [5.766, 7.683, 11.481], [7.688, 1.915, 11.548], [3.842, 5.761, 11.548], [3.842, 1.915, 11.548], [7.688, 5.761, 11.548], [1.919, 5.76, 12.887], [1.919, 1.914, 12.887], [5.766, 1.914, 12.887], [5.766, 5.76, 12.887], [1.92, 7.682, 14.262], [5.766, 3.835, 14.262], [5.766, 7.682, 14.262], [1.92, 3.835, 14.262], [3.843, 1.912, 14.319], [7.689, 5.759, 14.319], [3.843, 5.759, 14.319], [7.689, 1.912, 14.319], [3.843, 3.836, 15.666], [3.843, 7.683, 15.666], [7.689, 3.836, 15.666], [7.689, 7.683, 15.666], [3.843, 5.758, 17.076], [3.843, 1.912, 17.076], [7.689, 5.758, 17.076], [7.689, 1.912, 17.076], [5.766, 3.835, 17.026], [5.766, 7.682, 17.026], [1.919, 3.835, 17.026], [1.919, 7.682, 17.026], [1.92, 1.912, 18.436], [1.92, 5.759, 18.436], [5.767, 1.912, 18.436], [5.767, 5.759, 18.436]]}, "structure_relaxed_in_r2scan": {"lattice_angstrom": [[7.693, 0.0, 0.0], [0.0, 7.693, 0.0], [-1.926, -3.861, 34.094]], "species": ["Rh", "Rh", "Rh", "Rh", "Rh", "Rh", "Rh", "Rh", "P", "P", "P", "P", "Rh", "Rh", "Rh", "Rh", "Rh", "Rh", "Rh", "Rh", "Si", "Si", "Si", "Si", "Si", "Si", "Si", "Si", "Si", "Si", "Si", "Si", "Si", "Si", "Si", "Si", "Si", "Si", "Si", "Si", "Si", "Si", "Si", "Si", "Si", "Si", "Si", "Si", "Si", "Si", "Si", "Si", "Si", "Si", "Si", "Si", "Si", "Si", "Si", "Si", "Si", "Si", "Si", "Si", "Si", "Si", "Si", "Si", "Si", "Si", "Si", "Si", "Si", "Si", "Si", "Si", "Si", "Si", "Si", "Si", "Si", "Si", "Si", "Si", "Rh", "Rh", "Rh", "Rh", "Rh", "Rh", "Rh", "Rh", "P", "P", "P", "P", "Rh", "Rh", "Rh", "Rh", "Rh", "Rh", "Rh", "Rh", "P", "P", "P", "P", "Rh", "Rh", "Rh", "Rh", "Rh", "Rh", "Rh", "Rh", "P", "P", "P", "P"], "cartesian_positions_angstrom": [[3.849, 7.698, -14.321], [3.849, 3.852, -14.321], [7.696, 7.698, -14.321], [7.696, 3.852, -14.321], [1.926, 5.775, -14.249], [1.926, 1.928, -14.249], [5.772, 5.775, -14.249], [5.772, 1.928, -14.249], [1.926, 3.852, -12.89], [5.773, 7.698, -12.89], [1.926, 7.698, -12.89], [5.773, 3.852, -12.89], [7.696, 3.852, -11.558], [3.85, 7.698, -11.558], [7.696, 7.698, -11.558], [3.85, 3.852, -11.558], [1.926, 1.928, -11.484], [1.926, 5.775, -11.484], [5.773, 1.928, -11.485], [5.773, 5.775, -11.485], [3.85, 1.929, -10.189], [3.85, 5.775, -10.189], [7.696, 1.929, -10.189], [7.696, 5.775, -10.189], [5.773, 1.925, -8.831], [1.926, 1.925, -8.831], [5.773, 5.772, -8.831], [1.926, 5.772, -8.831], [5.772, 7.695, -7.493], [1.925, 3.849, -7.492], [1.925, 7.695, -7.492], [5.772, 3.848, -7.493], [3.848, 3.847, -6.131], [3.848, 0.001, -6.131], [0.001, 3.847, -6.13], [0.001, 0.001, -6.13], [3.846, 5.77, -4.76], [3.846, 1.923, -4.76], [0.0, 5.77, -4.76], [0.0, 1.923, -4.76], [5.77, 1.923, -3.4], [5.77, 5.77, -3.4], [1.923, 1.923, -3.4], [1.923, 5.77, -3.4], [5.77, 3.846, -2.04], [5.77, 7.693, -2.04], [1.923, 3.846, -2.04], [1.923, 7.693, -2.04], [0.0, 0.0, -0.68], [0.0, 3.846, -0.68], [3.846, 0.0, -0.68], [3.846, 3.846, -0.68], [0.0, 1.923, 0.68], [0.0, 5.77, 0.68], [3.846, 1.923, 0.68], [3.846, 5.77, 0.68], [1.923, 5.77, 2.04], [1.923, 1.923, 2.04], [5.77, 5.77, 2.04], [5.77, 1.923, 2.04], [1.923, 7.693, 3.4], [1.923, 3.846, 3.4], [5.77, 7.693, 3.4], [5.77, 3.846, 3.4], [3.846, 3.846, 4.76], [3.846, 0.0, 4.76], [0.0, 3.846, 4.76], [0.0, 0.0, 4.76], [3.846, 5.769, 6.13], [3.846, 1.923, 6.13], [7.692, 5.769, 6.13], [7.692, 1.923, 6.13], [1.922, 1.92, 7.491], [5.769, 5.767, 7.491], [5.769, 1.92, 7.492], [1.922, 5.767, 7.491], [1.922, 3.843, 8.83], [5.769, 3.843, 8.83], [1.922, 7.689, 8.83], [5.769, 7.689, 8.83], [3.845, 7.687, 10.188], [7.692, 7.687, 10.188], [3.845, 3.84, 10.188], [7.692, 3.84, 10.188], [1.922, 3.84, 11.484], [1.922, 7.687, 11.484], [5.768, 3.84, 11.484], [5.768, 7.687, 11.484], [7.691, 1.917, 11.558], [3.844, 5.763, 11.558], [3.844, 1.917, 11.558], [7.691, 5.763, 11.558], [1.921, 5.762, 12.89], [1.921, 1.916, 12.89], [5.768, 1.916, 12.89], [5.768, 5.762, 12.89], [1.921, 7.685, 14.248], [5.768, 3.838, 14.248], [5.768, 7.685, 14.248], [1.921, 3.838, 14.248], [3.844, 1.915, 14.321], [7.691, 5.761, 14.321], [3.844, 5.761, 14.321], [7.691, 1.915, 14.321], [3.845, 3.838, 15.669], [3.845, 7.684, 15.669], [7.691, 3.838, 15.669], [7.691, 7.684, 15.669], [3.845, 5.76, 17.075], [3.845, 1.914, 17.075], [7.691, 5.76, 17.075], [7.691, 1.914, 17.075], [5.768, 3.837, 17.019], [5.768, 7.684, 17.019], [1.922, 3.837, 17.019], [1.922, 7.684, 17.019], [1.922, 1.914, 18.425], [1.922, 5.76, 18.425], [5.768, 1.914, 18.425], [5.768, 5.76, 18.425]]}}], "notes_on_the_results": {"notes": ["the search could add or remove atoms at the chemical potentials given, as if from a reservoir, and the interface energy includes what that gained; had the two crystals been their only source, with pure elements left over, the same cells would give 0.79 J/m², or less if those elements reacted in turn"]}, "run_times": ["structure search with the learned potential PET-MAD, 2 runs (120 to 151 atoms): 523 to 986 s each on 16 vCPUs (AMD EPYC, Intel Xeon).", "r²SCAN relaxation in our DFT code (120 atoms): 137 s on 16 vCPUs (Intel Xeon).", "r²SCAN single point in our DFT code (120 atoms): 590 s on 16 vCPUs (AMD EPYC)."]}